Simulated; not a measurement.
{"formula": "Zr2Nb3Ga4", "space_group": "P2_1/c", "property": "electric field gradients and quadrupole couplings", "method": {"name": "r²SCAN", "program": "dft", "known_error": "In our tests on 74 crystals, 83 quadrupole couplings of various elements lay typically 10% from the measured ones, and within 25% four times in five, though small ones can be far off."}, "notes": ["The gradients are for atoms at rest. Vzz is the tensor's principal value of largest size. A coupling is the size of eQVzz/h, for the isotope's tabulated quadrupole moment Q (Stone, IAEA, INDC(NDS)-0833, 2021). A site's number counts its element's sites in the structure's order."], "caution": "Some of these results are doubtful; see the notes after them.", "structure": {"cell": {"a": 7.059, "b": 7.049, "c": 6.868, "beta": 109.79}, "sites": [["Zr", "4e", 0.3108, 0.1676, 0.4344], ["Nb", "2a", 0, 0, 0], ["Nb", "4e", 0.2452, 0.6857, 0.2556], ["Ga", "4e", 0.0183, 0.1272, 0.6331], ["Ga", "4e", 0.4251, 0.5327, 0.6454]], "relaxed_in": "r²SCAN", "starting_structure": "a calculated one from the Alexandria database"}, "values": {"sites": {"Zr": {"Vzz_1e21_V_per_m2": -3.11, "asymmetry": 0.78, "isotope": "91Zr", "quadrupole_coupling_size_MHz": 13.2, "highest_NQR_line_MHz": 3.63}, "Nb1": {"Vzz_1e21_V_per_m2": -4.34, "asymmetry": 0.99, "isotope": "93Nb", "quadrupole_coupling_size_MHz": 33.6, "highest_NQR_line_MHz": 5.13}, "Nb2": {"Vzz_1e21_V_per_m2": 2.14, "asymmetry": 0.56, "isotope": "93Nb", "quadrupole_coupling_size_MHz": 16.5, "highest_NQR_line_MHz": 2.68}, "Ga1": {"Vzz_1e21_V_per_m2": 4.44, "asymmetry": 0.61, "Vzz_axis": "at 36° to its shortest bond (to Ga)", "isotope": "69Ga", "quadrupole_coupling_size_MHz": 18.4, "highest_NQR_line_MHz": 9.73}, "Ga2": {"Vzz_1e21_V_per_m2": -4.72, "asymmetry": 0.07, "Vzz_axis": "towards a neighbouring Nb", "isotope": "69Ga", "quadrupole_coupling_size_MHz": 19.5, "highest_NQR_line_MHz": 9.77}}}, "ground_state": {"method": "r²SCAN", "program": "dft", "energy_above_hull_meV_per_atom": 0, "magnetic_order": "none"}, "notes_on_the_results": {"notes": ["By Löwdin's projections, Ga1's p orbital along the axis of Vzz holds 0.79 electrons, and the two across it 0.86 each on average; Ga2's p orbital along the axis of Vzz holds 0.88 electrons, and the two across it 0.82 each on average. These counts move charge from anions to cations, so they compare only between sites with like neighbours, and to about 0.03 electron. In our tests an imbalance of under 0.2 electron followed the gradient poorly.", "At Zr, Nb1 and Nb2, a coarser mesh of k-points may change the gradient by up to a quarter, or by 0.04 × 10²¹ V/m² where it is small.", "Where the asymmetry is near 1, Vzz's sign and axis say little."]}, "run_times": {"this_property": ["r²SCAN single point with electric field gradients, 2 runs (18 atoms): 27 s (280 k-points) and 39 s (576 k-points) on 16 vCPUs (AMD EPYC).", "r²SCAN single point (18 atoms, 280 k-points): 32 s on 16 vCPUs (AMD EPYC).", "Together these used 26 vCPU-minutes."]}}